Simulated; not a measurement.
{"formula": "GdPS4", "space_group": "I4_1/acd", "property": "lattice thermal conductivity", "of": {"temperature_K": 300}, "method": {"name": "the phonons' Boltzmann equation with three-phonon, four-phonon and isotope scattering but none by spins, and wave-like tunnelling between branches, on forces from r²SCAN", "program": "The DFT code, phono3py 4.13 and FourPhonon 1.3, with our own scripts for the force constants", "known_error": "In our test of r²SCAN near 300 K on 44 crystals that are bonded in three dimensions, it lay typically 13% above single crystals' measured values and 50% above polycrystals', and one in ten was off by a factor of 2. None of those was a metal or a magnet, or held hydrogen."}, "notes": ["The conductivity is a mean over directions, for the perfect lattice as it is at 0 K, whether or not that survives to this temperature.", "The force constants were fitted to the forces in 30 randomly displaced supercells, with Born charges found by perturbation theory with PBEsol, on the crystal as relaxed in that.", "The forces are those of the antiferromagnetic state that was calculated, at 0 K. Heat that the spins carry is left out, and so is their scattering of phonons. That scattering would lower the lattice's part, above all where the spins are disordered. In our test at 300 K, MnF₂, MnO and MnTe, and NiO and Fe₂O₃ with a U, came out at 0.7 to 1.4 times their measured conductivities, but Cr₂O₃ at 3.4 times.", "The strongest bonds set the cubic forces' share, which says little of a loosely held atom.", "The carriers' medians are weighted by the heat that each mode carries, and that of the free path needn't be the product of the other two. These medians follow whichever modes still carry the heat, so more scattering can raise them.", "Branches are counted from the lowest at each wavevector.", "The phonons' mesh has 150 wavevectors, and a listed mode's share of the heat is that of all its equivalent wavevectors together. The modes nearest Γ also stand for the longer waves that the mesh misses, so their shares, and those of the lowest frequencies, depend on the mesh.", "Tunnelling between branches is in the conductivity, and is left out of the shares of the heat and of the medians.", "An element's sites are numbered in the order in which the structure lists them.", "The heat capacity and the diffusivity too are the vibrations' alone.", "Wavevectors q are in the reciprocal axes of the conventional cell.", "The remaining notes are on the crystal's structure and ground state.", "The gap in r²SCAN is typically 20 to 30% too narrow, by our tests.", "r²SCAN can choose the wrong magnetic order, or give one to a crystal that really has none."], "caution": "The crystal's structure or ground state is in some doubt; see the notes after the results.", "values": {"conductivity_W_per_m_K": 1.8, "conductivity_by_axis_W_per_m_K": {"a": 1.7, "b": 1.7, "c": 1.9}, "isotopically_pure_conductivity_W_per_m_K": 1.8, "conductivity_in_100_nm_grains_W_per_m_K": 1.1, "conductivity_by_axis_within_one_100_nm_grain_W_per_m_K": {"a": 1.1, "b": 1.1, "c": 1.2}, "frequency_below_which_heat_is_carried_in_100_nm_grains_cm-1": {"50%": 37, "90%": 82}, "percent_of_heat_by_the_lowest_three_branches_in_100_nm_grains": 69, "lattice_thermal_diffusivity_mm2_per_s": 1.2, "isochoric_heat_capacity_MJ_per_m3_K": 1.53, "heat_carriers": {"median_free_path_nm": 73, "median_speed_km_per_s": 2.3, "median_lifetime_ps": 24, "percent_of_heat_capacity_that_carries_half_the_heat": 0.23}, "frequency_below_which_heat_is_carried_cm-1": {"50%": 30, "90%": 60}, "percent_of_heat_by_frequency_cm-1": {"0 to 20": 21, "20 to 30": 28, "30 to 40": 25, "40 to 50": 10, "50 to 60": 6, "60 to 70": 3, "70 to 80": 1, "80 to 90": 1, "90 to 100": 1, "over 100": 4}, "percent_of_heat_by_branch": {"1": 28, "2": 25, "3": 28, "4": 3, "5": 2, "6": 1, "7 to 144": 13}, "modes_that_carry_the_most_heat": [{"branch": 1, "at": "q = (1/5, 0, 0)", "equivalent_wavevectors": 4, "frequency_cm-1": 15, "speed_km_per_s": 2.2, "lifetime_ps": 130, "percent_of_heat": 7.9}, {"branch": 3, "at": "q = (1/5, 0, 1/3)", "equivalent_wavevectors": 8, "frequency_cm-1": 37, "speed_km_per_s": 4.0, "lifetime_ps": 22, "percent_of_heat": 6.8}, {"branch": 3, "at": "q = (1/5, 0, 0)", "equivalent_wavevectors": 4, "frequency_cm-1": 25, "speed_km_per_s": 4.0, "lifetime_ps": 32, "percent_of_heat": 6.1}, {"branch": 2, "at": "q = (1/5, 0, 0)", "equivalent_wavevectors": 4, "frequency_cm-1": 16, "speed_km_per_s": 2.6, "lifetime_ps": 71, "percent_of_heat": 5.7}, {"branch": 1, "at": "q = (1/5, 0, 1/3)", "equivalent_wavevectors": 8, "frequency_cm-1": 21, "speed_km_per_s": 2.3, "lifetime_ps": 53, "percent_of_heat": 5.6}, {"branch": 3, "at": "q = (1/5, 1/5, 0)", "equivalent_wavevectors": 4, "frequency_cm-1": 36, "speed_km_per_s": 3.8, "lifetime_ps": 35, "percent_of_heat": 5.1}, {"branch": 3, "at": "q = (0, 0, 1/3)", "equivalent_wavevectors": 2, "frequency_cm-1": 29, "speed_km_per_s": 4.8, "lifetime_ps": 33, "percent_of_heat": 4.3}, {"branch": 2, "at": "q = (1/5, 0, 1/3)", "equivalent_wavevectors": 8, "frequency_cm-1": 22, "speed_km_per_s": 2.5, "lifetime_ps": 29, "percent_of_heat": 3.6}], "heat_capacity_weighted_anharmonic_linewidth_percent_of_frequency": 2.8, "cubic_forces_at_classical_thermal_displacements_percent_of_harmonic": 17, "four_phonon_percent_of_heat_carrying_phonons_scattering": 7, "tunnelling_percent_of_conductivity": 14}, "structure": {"origin_choice": 2, "cell": {"a": 10.809, "c": 19.174}, "sites": [["Gd", "8a", 0, 0.25, 0.375], ["Gd", "8b", 0, 0.25, 0.125], ["P", "16e", 0.0375, 0, 0.25], ["S", "32g", 0.0664, 0.0035, 0.8385], ["S", "32g", 0.0896, 0.1133, 0.0029]], "relaxed_in": "r²SCAN", "starting_structure": "a measured one from the Crystallography Open Database"}, "ground_state": {"method": "r²SCAN", "program": "dft", "energy_above_hull_meV_per_atom": 0, "magnetic_order": "antiferromagnetic", "kind_of_order_is_decided_in_this_method": false}, "notes_on_the_results": {"notes": ["The conductivity would be 7% higher without four-phonon scattering, and unchanged in the relaxation-time approximation.", "Our own correction for the longest sound waves, which phono3py's mesh samples poorly, gives 20% of the conductivity.", "The grains' walls are taken to scatter every phonon. The conductivity in grains includes 0.26 W/(m K) of tunnelling, which was calculated again with the walls' scattering added to the modes' widths. The values by axis within one grain include tunnelling.", "Tunnelling isn't calculated again for the mean values without four-phonon scattering and with one isotope of each element, but is held at 0.26 W/(m K).", "By the fitted force constants, the lowest optical mode at Γ is 52 cm⁻¹, moving the atoms mostly perpendicular to c, with 72% of its kinetic energy on Gd (48% on Gd2 and 23% on Gd1) and 23% on S (12% on S2 and 11% on S1); and the lowest mode of the waves that double the cell, at the zone-boundary point q = (0, 0, 1), is 34 cm⁻¹, moving the atoms mostly perpendicular to c, with 60% of its kinetic energy on Gd (30% on Gd2 and 30% on Gd1) and 34% on S (21% on S2 and 13% on S1). Under 40 cm⁻¹ the fit can be off by tens of cm⁻¹, and can hide a weak instability. A mode can be low because its atoms are heavy, so these shares needn't show which atom is held most loosely.", "A separate calculation of its harmonic spectrum, by frozen waves, found no imaginary mode at its own wavevectors.", "The remaining notes are on the crystal's structure and ground state.", "Learned potentials relaxed some other structures of this formula and put them higher, and DFT didn't calculate them, so one may still be lower.", "The magnetic order is undecided, since the lowest states are too close to rank with confidence.", "The gap depends on the order: in r²SCAN and on the same k-points, another state, with a net moment of 1.8 μB per formula unit, has a gap that is 0.06 eV narrower."]}, "run_times": {"this_property": ["Drawing of randomly displaced supercells: 4 s on 4 vCPUs (AMD EPYC).", "r²SCAN single point, 34 runs (spin-polarised): from 95 s (144 atoms, 4 k-points) to 5.0 min (240 atoms, 4 k-points) on 16 vCPUs (AMD EPYC), summing to 84 min.", "PBEsol single point, 2 runs (48 atoms, spin-polarised): 18 s (16 k-points) and 29 s (36 k-points) on 16 vCPUs (AMD EPYC).", "PBEsol relaxation (48 atoms, 16 k-points, spin-polarised, 6 steps): 36 s on 16 vCPUs (AMD EPYC).", "PBEsol single point with band energies, 2 runs (48 atoms, 36 k-points, spin-polarised): 69 s (bands at 22 k-points) and 87 s (bands at 32 k-points) on 16 vCPUs (AMD EPYC).", "PBEsol DFPT permittivity and Born charges with their ground state (48 atoms, 16 k-points, further k-points of its own for the field's response, spin-polarised): 2.2 min on 16 vCPUs (AMD EPYC).", "phono3py and FourPhonon, phonon Boltzmann transport with three-phonon scattering and randomly sampled four-phonon processes, after a fit of force constants to given forces (48 atoms, 150 three-phonon q-points): 13 min on 16 vCPUs (AMD EPYC).", "Together these used 28 vCPU-hours."]}}